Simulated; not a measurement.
{"formula": "C4H15N9O12", "space_group": "P-1", "property": "Bader charges", "method": {"name": "r²SCAN+rVV10, with Bader's analysis of the density", "program": "our DFT code", "known_error": "In our tests on over 100 crystals, our DFT code's and VASP's mean charges of an element differed by 0.01 e in the median, and by about 0.3 e at most, in perchlorates, where our DFT code's match a calculation with all the electrons."}, "notes": ["Sites are numbered by element in the order of the structure's list, and are given only where an element's atoms differ by 0.05 e or more.", "A Bader charge is not an oxidation state: in a salt it's usually smaller, and in an alloy it also counts how the atoms share the space.", "Our own script averages the atoms' charges, and gives any maximum of the density on a bond between two like atoms of a non-metal or metalloid to those atoms.", "The remaining notes are on the crystal's structure and ground state.", "In a crystal of molecules, the gap in r²SCAN+rVV10 was typically 35 to 45% narrower than by G₀W₀ in our tests."], "structure": {"cell": {"a": 7.906, "b": 8.537, "c": 11.035, "alpha": 108.41, "beta": 92.76, "gamma": 104.31}, "sites": [["C", "2i", 0.0025, 0.3602, 0.3185], ["C", "2i", 0.0328, 0.5313, 0.3141], ["C", "2i", 0.323, 0.4684, 0.1084], ["C", "2i", 0.3852, 0.6191, 0.0743], ["H", "2i", 0.0494, 0.4591, 0.7636], ["H", "2i", 0.1005, 0.8905, 0.0648], ["H", "2i", 0.1155, 0.0423, 0.6582], ["H", "2i", 0.1575, 0.2028, 0.5973], ["H", "2i", 0.2103, 0.9103, 0.4348], ["H", "2i", 0.1979, 0.9063, 0.2083], ["H", "2i", 0.2316, 0.0803, 0.1617], ["H", "2i", 0.2924, 0.214, 0.7274], ["H", "2i", 0.3229, 0.9252, 0.0929], ["H", "2i", 0.3116, 0.6171, -0.0122], ["H", "2i", 0.3473, 0.6991, 0.5101], ["H", "2i", 0.3544, 0.0416, 0.8822], ["H", "2i", 0.4196, 0.9719, 0.6301], ["H", "2i", 0.4403, 0.202, 0.4999], ["H", "2i", 0.483, 0.3253, 0.4021], ["O", "2i", 0.076, 0.1678, 0.4064], ["O", "2i", 0.1089, 0.2082, 0.051], ["O", "2i", 0.1289, 0.3579, 0.9238], ["O", "2i", 0.1404, 0.8105, 0.3569], ["O", "2i", 0.1493, 0.9237, 0.7929], ["O", "2i", 0.2265, 0.7223, 0.8407], ["O", "2i", 0.2194, 0.4368, 0.4822], ["O", "2i", 0.3197, 0.0557, 0.5591], ["O", "2i", 0.3569, 0.3092, 0.2392], ["O", "2i", 0.4603, 0.1329, 0.9324], ["O", "2i", 0.4793, 0.9011, 0.668], ["O", "2i", 0.4847, 0.4282, 0.71], ["N", "2i", 0.1012, 0.3176, 0.404], ["N", "2i", 0.1301, 0.7675, 0.7743], ["N", "2i", 0.1449, 0.6676, 0.3916], ["N", "2i", 0.1823, 0.3386, 0.0249], ["N", "2i", 0.2123, 0.9496, 0.1317], ["N", "2i", 0.2134, 0.1348, 0.6414], ["N", "2i", 0.3993, 0.4467, 0.2161], ["N", "2i", 0.4742, 0.7561, 0.5603], ["N", "2i", 0.4811, 0.2517, 0.867]], "relaxed_in": "r²SCAN+rVV10", "starting_structure": "a measured one from the Crystallography Open Database"}, "values": {"mean_charges_e": {"C": 0.75, "H": 0.49, "O": -0.63, "N": -0.31}, "charges_of_unlike_sites_e": {"C1": 0.82, "C2": 0.7, "C3": 0.79, "C4": 0.69, "H1": 0.16, "H2": 0.51, "H3": 0.5, "H4": 0.48, "H5": 0.64, "H6": 0.49, "H7": 0.52, "H8": 0.51, "H9": 0.5, "H10": 0.16, "H11": 0.52, "H12": 0.64, "H13": 0.64, "H14": 0.53, "H15": 0.5, "O1": -0.57, "O2": -0.55, "O3": -0.54, "O4": -0.82, "O5": -0.56, "O6": -0.52, "O7": -0.54, "O8": -0.77, "O9": -0.56, "O10": -0.79, "O11": -0.77, "O12": -0.53, "N1": 0.21, "N2": 0.25, "N3": -0.65, "N4": 0.23, "N5": -1.17, "N6": -0.61, "N7": 0.23, "N8": -0.64, "N9": -0.65}, "mean_basin_volumes_Å3": {"C": 8.1, "H": 2.6, "O": 14.7, "N": 10.1}}, "ground_state": {"method": "r²SCAN+rVV10", "program": "our DFT code", "energy_above_hull_meV_per_atom": 583, "magnetic_order": "none"}, "run_times": {"this_property": ["Our DFT code, r²SCAN+rVV10 single point with Bader charges (80 atoms, 60 k-points): 1.9 min on 16 vCPUs (Intel Xeon)."]}}